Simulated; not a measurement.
{"formula": "Cu5Zn3", "space_group": "P4/mmm", "property": "orbital make-up of the electronic states", "method": {"name": "r²SCAN, with Löwdin's projections of the states", "program": "our DFT code", "known_error": "In our tests on 61 crystals, our DFT code and VASP agreed within 0.05 eV on a centre and 1 point on a share nine times in ten, but another choice of orbitals often changes a share by 10 to 60% of itself, and typically moves a centre by 0.1 eV, or by 0.3 for an early metal's d and 0.7 for a metal's p."}, "notes": ["Our DFT code projects the states on free atoms' orbitals, made orthogonal by Löwdin's method, and our own script averages over energy, so counts and shares are approximate.", "A shell's centre is the mean energy of the middle 80% of its filled states, over all its element's atoms, and its marks are the means around their 10% and 90% points. Its count includes its share of the bonds, so a formally empty shell has one too.", "In our tests against measurement (in arXiv:1505.05245 and arXiv:2007.11150), r²SCAN put the d states of Zn and Cd 1.6 to 3.2 eV too high.", "Energies are from the Fermi level, and states are counted down to −12 eV, or −17 for Zn 3d. A shell may have gaps between its marks, so its centre is a mean and needn't be a level. Weight in a distant band can pull a mark far out, and the centre too.", "Densities of states are of both spins, and are converged to about 5%, except beside narrow peaks and in dips. Those at the Fermi level are averaged over about 0.1 eV, so beside a steep edge they take in its tail."], "caution": "Some of these results are doubtful; see the notes after them.", "structure": {"cell": {"a": 2.934, "c": 11.325}, "sites": [["Cu", "1a", 0, 0, 0], ["Cu", "2g", 0, 0, 0.2526], ["Cu", "2h", 0.5, 0.5, 0.3748], ["Zn", "1b", 0, 0, 0.5], ["Zn", "2h", 0.5, 0.5, 0.1288]], "relaxed_in": "r²SCAN", "starting_structure": "a calculated one from the Alexandria database"}, "values": {"filled_shells": {"Cu 3d": {"electrons_per_atom": 9.8, "centre_eV": -3.26, "lower_mark_eV": -4.5, "upper_mark_eV": -2.2}, "Zn 3d": {"electrons_per_atom": 10.0, "centre_eV": -7.72, "lower_mark_eV": -8.1, "upper_mark_eV": -7.0}}, "states_at_the_fermi_level_per_eV_per_atom": 0.25, "mean_states_per_eV_per_atom_in_ranges_from_the_fermi_level": {"−1.5 to 0 eV": 0.32, "−0.3 to 0 eV": 0.26, "0 to 0.3 eV": 0.25, "0 to 1.5 eV": 0.22}, "shares_at_the_fermi_level_percent": {"Cu 3d": 20, "Zn 3d": 1, "the rest": 79}, "states_at_the_fermi_level_per_eV_per_atom_of_its_element": {"Cu 3d": 0.078, "Zn 3d": 0.007}}, "ground_state": {"method": "r²SCAN", "program": "our DFT code", "energy_above_hull_meV_per_atom": 15, "magnetic_order": "none"}, "notes_on_the_results": {"notes": ["Within 1.5 eV of the Fermi level the density of states, per eV and atom and averaged over about 0.1 eV, is highest (0.41) at the lower end of that range. Within 1.5 eV of the Fermi level it is lowest (0.17) at the upper end of that range.", "The rest of the states lies in shells that aren't named, such as most elements' outer s, or in no orbital, as between the atoms. At the Fermi level it is so large that the named shells are a poor description. Most metals' empty p shells aren't projected on, so their neighbours' counts and shares take in part of that weight."]}, "run_times": {"this_property": ["Our DFT code, r²SCAN single point with density of states (8 atoms, 576 k-points, 2,904-point k-mesh for the density of states): 11 s on 16 vCPUs (AMD EPYC)."]}}